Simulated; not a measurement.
{"formula": "Ba3Zr2MoO9", "space_group": "C2/m", "property": "Bader charges", "method": {"name": "r²SCAN+U (U = 2.7 eV on Mo), with Bader's analysis of the density", "program": "our DFT code", "known_error": "In our tests on over 100 crystals, our DFT code's and VASP's mean charges of an element differed by 0.01 e in the median, and by about 0.3 e at most, in perchlorates, where our DFT code's match a calculation with all the electrons."}, "notes": ["Sites are numbered by element in the order of the structure's list, and are given only where an element's atoms differ by 0.05 e or more.", "A Bader charge is not an oxidation state: in a salt it's usually smaller, and in an alloy it also counts how the atoms share the space.", "Our own script averages the atoms' charges, and gives any maximum of the density on a bond between two like atoms of a non-metal or metalloid to those atoms.", "The remaining notes are on the crystal's structure and ground state.", "The gap in r²SCAN+U may be too narrow, but a U on Mo or W can also open a gap in a crystal that is really a metal.", "r²SCAN+U can choose the wrong magnetic order, or give one to a crystal that really has none.", "With a U, an order of the d orbitals can distort a crystal far more than it really does."], "values": {"mean_charges_e": {"Ba": 1.58, "Zr": 2.62, "Mo": 2.36, "O": -1.37}, "charges_of_unlike_sites_e": {"O1": -1.41, "O2": -1.4, "O3": -1.37, "O4": -1.35}, "mean_basin_volumes_Å3": {"Ba": 22.1, "Zr": 9.9, "Mo": 10.4, "O": 13.4}}, "structure": {"cell": {"a": 10.247, "b": 5.866, "c": 7.218, "beta": 90.68}, "sites": [["Ba", "2a", 0, 0, 0], ["Ba", "4i", 0.3328, 0, 0.6645], ["Zr", "4i", 0.3329, 0, 0.1695], ["Mo", "2c", 0, 0, 0.5], ["O", "2b", 0, 0.5, 0], ["O", "4e", 0.25, 0.25, 0], ["O", "4i", 0.169, 0, 0.3353], ["O", "8j", 0.0794, 0.2444, 0.6632]], "relaxed_in": "r²SCAN+U (U = 2.7 eV on Mo)", "starting_structure": "a calculated one from the Alexandria database"}, "ground_state": {"method": "r²SCAN+U", "program": "our DFT code", "energy_above_hull_meV_per_atom": 1, "magnetic_order": "antiferromagnetic"}, "notes_on_the_results": {"notes": ["The remaining notes are on the crystal's structure and ground state.", "The crystal's relaxation began in space group P-3m1 with 15 atoms in the primitive cell, and didn't keep that symmetry."]}, "run_times": {"this_property": ["Our DFT code, r²SCAN+U single point with Bader charges (30 atoms, 108 k-points, spin-polarised): 73 s on 16 vCPUs (AMD EPYC)."]}}